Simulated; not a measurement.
{"formula": "Ag0.25Cu1.75CdSiS4", "space_group": "Pmn2_1", "property": "random alloy", "of": {"alloy": "(Ag1-xCux)2CdSiS4", "x": 0.875}, "method": {"name": "r²SCAN on a special quasirandom cell of 128 atoms, at 0 K and without the entropy of mixing; the gap is HSE06's without spin–orbit coupling, self-consistent on one k-point, plus what a dense mesh adds in the end members, and with degenerate band edges averaged", "program": "The DFT code, and icet 4.0 for the arrangement", "known_error": "In our tests on 80 compounds of Cu or Ag, HSE06 missed the measured gap by 0.35 eV on average, and was usually too narrow."}, "notes": ["In our tests two codes' mixing energies differed by up to 1.3 meV per atom, which here would be 0.05 eV in the interaction parameter.", "The cell holds only 4 Ag atoms, so it is a rough stand-in for a random alloy, above all for the bowing.", "The distances are means over each shared site's 4 nearest atoms.", "The formation energy is relative to fcc Ag, fcc Cu, hcp Cd, diamond Si and orthorhombic S₈."], "values": {"band_gap_eV": 2.29, "band_gap_with_spin_orbit_eV": 2.28, "gap_type": "direct", "valence_top_at": "Γ", "conduction_bottom_at": "Γ", "bowing_at_this_x_eV": 0.24, "end_members_gaps_in_this_structure_eV": {"Ag2CdSiS4": 2.2, "Cu2CdSiS4": 2.34}, "mixing_energy_meV_per_atom": 4.7, "interaction_parameter_eV_per_shared_site": 0.173, "formation_energy_eV_per_atom": -0.628, "density_g_per_cm3": 4.34, "volume_Å3_per_atom": 19.47, "volume_above_vegards_law_percent": -0.1, "mean_nearest_neighbour_distances_Å": {"Ag–S": 2.5, "Cu–S": 2.31}}, "structure": {"cell": {"a": 7.637, "b": 6.495, "c": 6.282}, "sites": [[{"Ag": 0.125, "Cu": 0.875}, "4b", 0.248, 0.1758, 0], ["Cd", "2a", 0, 0.3484, 0.4955], ["Si", "2a", 0, 0.6804, 0.9923], ["S", "2a", 0, 0.3625, 0.9002], ["S", "2a", 0, 0.7056, 0.3324], ["S", "4b", 0.2238, 0.8388, 0.8672]], "relaxed_in": "r²SCAN", "starting_structure": "one between the relaxed Ag2CdSiS4 and Cu2CdSiS4, both begun in the structure of Ag2CdSiS4, which is a calculated one from the Materials Cloud three-dimensional crystals database, as copied in the data set Massive Atomic Diversity"}, "ground_state": {"method": "r²SCAN", "program": "dft", "energy_above_hull_meV_per_atom": 5}, "notes_on_the_results": {"notes": ["The structure is the supercell's average, in Ag2CdSiS4's symmetry, and the atoms lie up to 0.23 Å from its sites. A learned potential took the relaxation's first steps, and DFT finished it."]}, "run_times": {"this_property": ["r²SCAN single point, 2 runs (16 atoms): 17 s (36 k-points, spin-polarised) and 30 s (120 k-points) on 4 vCPUs (AMD EPYC).", "r²SCAN relaxation (16 atoms, 36 k-points, 6 steps): 15 s on 16 vCPUs (AMD EPYC).", "r²SCAN single point with band energies (16 atoms, 36 k-points, bands at 66 k-points): 10 s on 16 vCPUs (AMD EPYC).", "r²SCAN single point with band energies (16 atoms, 36 k-points, bands at 4 k-points): 16 s on 4 vCPUs (AMD EPYC).", "The learned potential PET-MAD, first guess at the structure, which DFT may not use (16 atoms): 9 s on 4 vCPUs (Intel Xeon).", "r²SCAN single point, 5 runs (16 atoms): from 23 s (64 k-points) to 31 s (36 k-points, spin-polarised) on 4 vCPUs (Intel Xeon), summing to 2.3 min.", "r²SCAN relaxation, 3 runs (16 atoms): from 18 s (24 k-points, 2 steps) to 32 s (36 k-points, 6 steps) on 4 vCPUs (Intel Xeon), summing to 72 s.", "r²SCAN relaxation (128 atoms, 2×2×2 k-mesh, 4 steps): 4.2 min on 16 vCPUs (Intel Xeon).", "r²SCAN single point with band energies, 2 runs: 17 s (16 atoms, 36 k-points, bands at 72 k-points) and 54 s (128 atoms, 1 k-point, bands at 2 k-points) on 16 vCPUs (Intel Xeon).", "r²SCAN single point with band energies, 3 runs (16 atoms): from 9 s (36 k-points, bands at 4 k-points) to 30 s (8 k-points, bands at 2 k-points) on 4 vCPUs, summing to 53 s.", "The learned potential PET-MAD, relaxations of the shaken end members, with the choice of their supercell (128 atoms): 89 s on 4 vCPUs (AMD EPYC).", "HSE06 single point with band energies, 4 runs (16 atoms, bands at 2 k-points): from 25 s (36 k-points) to 71 s (8 k-points) on 16 vCPUs (Intel Xeon), summing to 3.1 min.", "icet and the learned potential PET-MAD, search for a special quasirandom structure, and its relaxation to start DFT from (128 atoms): 1.8 min on 4 vCPUs (AMD EPYC).", "r²SCAN+SOC single point with band energies, 2 runs (16 atoms, 8 k-points, bands at 2 k-points): 67 to 72 s each on 4 vCPUs (Intel Xeon).", "HSE06 single point with unfolded bands (128 atoms, 1 k-point, bands at 2 k-points): 20 min on 32 vCPUs (AMD EPYC).", "Together these used 14 vCPU-hours.", "Its runs, timed or not, include those on its pure end members."]}}